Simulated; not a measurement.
{"step": "Ni(tmeda)Cl2* → Ni(CH3N(CH2)CH2CH2N(CH3)CH3)Cl2* + H*", "covered_by": "CH3*, 12 in the cell, or 7.3 a nm²", "abbreviations": {"tmeda": "tetramethylethylenediamine, C6H16N2"}, "face": "NiAl(110)", "about": "Part of a network of reactions for the thermal atomic layer deposition of NiAl on itself. The slab was cut from the crystal at rev-vdW-DF2's lattice (a = 2.881 Å), and is 6.2 Å thick, with its lowest 50% of atoms held and Al and Ni outermost. In rev-vdW-DF2 it had the lowest surface energy of 8 endings of 5 low-index faces that aren't polar, each in its smallest cell, at chemical potentials midway between those of the film's equilibria with its two neighbouring solids. In rev-vdW-DF2's tests of this slab with Cl, CO and an adatom, a finer k-mesh than the energies' moved an energy of adsorption by up to 0.02 eV (1.2%), a wider cell (where the site was the same) by 0.01 eV (1.1%), and more held layers by 0.04 eV (2.9%), where the percentages are of those energies' mean size.", "method": "Plane-wave PAW DFT in our DFT code. rev-vdW-DF2 made the structures and vibrations, from starts that learned potentials proposed, and r²SCAN+rVV10, optB88-vdW and RPBE are single points on those structures. optB88-vdW is close kin to rev-vdW-DF2, so their agreement shows little. RPBE has no dispersion, so it binds large fragments too weakly, to the slab and to each other. A star marks what is adsorbed. Energies are electronic, with no zero-point energy unless they say so. PET-MAD ran with D3 dispersion. The slab is Al56Ni56, with its lowest 56 atoms held, in a cell of 1.64 nm² by 27.5 Å, with a dipole correction. Its k-mesh is 2×2 shifted for structures and 3×3 for energies, which are extrapolated from a Gaussian smearing of 0.2 eV. Each energy had a search for lower electronic states. rev-vdW-DF2's also tested for a magnet, and the other methods have spin only where it found one. In a bond or a structure the slab's atoms are marked (s) and the layer's (l), and z is from the slab's highest atom under the layer alone. Atoms count as bonded within 1.22 times the sum of their covalent radii plus 0.1 Å, and hollows of different stacking aren't told apart. Wavenumbers are with the slab held still, so by the reduced mass the stretch of a bond to one of its atoms is too low, by up to about half where that atom is much the lighter. The layer is held still too, so the stretch of a heavy atom's bond to one of its light atoms can be several times too low. The layer's copies are spectators, and whatever the equation names is added to them. Every structure has that same count, which stay whole on the slab but are arranged anew, and its energy is taken against the layer alone, as its own search arranged it, which needn't be the lowest way. What is added can squeeze the spectators into the rest of a small cell, which can cost more than on a wide face at this coverage. Only a metal atom that is added, bare or in a complex, may bond to spectators, and not if one of its ligands is their like. Any other bond to one counts as another species, and so as another step. Whether such a layer would form, or last at a process's temperature, isn't tested here. Each reactant and product is at its lowest found, in a cell of its own with the whole layer. But Ni(tmeda)Cl2* was sought by landing the free molecule, so a lower form may lie behind a barrier. A path may pass through such a form, and the values still count from the given one.", "the_layer_alone_in_rev-vdW-DF2": {"copies_by_their_bonds": {"C to 1 Al": 7, "C to 1 Al and 2 Ni": 5}}, "search": "The learned potential PET-MAD began 18 scans and 40 guesses with the bonds half made, tried tops in 80 further arrangements of the spectators, and refined the lowest. DFT tried 2 of its lowest paths, and a lower one may exist. Moves between sites, of the spectators too, are taken to be faster than the step.", "known_errors": ["Against 15 barriers of small molecules on Ru, Rh, Ir and NiAl, derived from measurements (three are those of functionals that match molecular beams, one of them RPBE), the mean absolute error was 0.41 eV (46% of the mean size) in rev-vdW-DF2, 0.50 (55%) in r²SCAN+rVV10, 0.35 (39%) in optB88-vdW and 0.16 (18%) in RPBE. On average rev-vdW-DF2 put the 7 from the gas 0.56 eV (77%) too low, the 5 splittings on the surface 0.29 eV (31%) too low and the 3 recombinations 0.28 eV (22%) too high. In rev-vdW-DF2, 29 differences between them of over 0.2 eV (0.87 on average) were 58% off, and 86% had the right sign. So rev-vdW-DF2 missed our pass mark (0.2 eV and 25%, with differences under 50% off and 85% right in sign). RPBE met it. Trends between faces are barely tested. No measured case had a halogen, a precursor or a large ligand, or was on Mo or a silicide.", "In all 26 whole reactions that were checked against tabulated enthalpies (of metal halides, carbonyls and RuO₄), all four methods put the way from the gaseous precursor to the film too far uphill, by a mean 1.6 to 1.9 eV a molecule (47% to 57% of the mean size). Their spread doesn't show this error, and how it's shared among the steps is unknown.", "That check is of clean faces. Among spectators only two values were checked, water's binding among O on Ru and CO's barrier to burning among O on Rh (with 0.44 of a layer, against the measured 0.5), and the mean absolute error was 0.18 eV (20% of the mean size) in rev-vdW-DF2, 0.33 (37%) in r²SCAN+rVV10, 0.18 (21%) in optB88-vdW and 0.27 (30%) in RPBE. These are too few for a pass.", "A lower arrangement may exist. A fragment that is no step's reactant has seldom had such a start.", "Of 161 random states and tops on covered faces, a search twice as long from another seed found one lower by over 0.1 eV for 29 (18%), by 1.12 eV at most, and only a higher one for 25. It found one for 1 of the 2 that had none.", "In 14 random cases with no spin in the narrower cells, VASP's r²SCAN+rVV10 gave the saddles' heights over their two ends within 0.008 eV of this program's on average (1.0% of their mean size), and 0.04 eV at worst."], "outcome": "The top is a saddle that was converged on DFT's forces, with a negative curvature along its mode. DFT relaxations from its two sides gave the structures before and after it. Those could stop at 0.05 eV/Å, so either may be a shelf and no true minimum.", "top_above_the_reactants_eV": {"covered": {"rev-vdW-DF2": 1.29, "r²SCAN+rVV10": 1.44, "optB88-vdW": 1.33, "RPBE": 1.44, "range": "0.15 eV, 11% of their mean size (0.15 eV without RPBE)"}, "clean": {"rev-vdW-DF2": 1.34, "r²SCAN+rVV10": 1.31, "optB88-vdW": 1.43, "RPBE": 1.69}}, "top_above_the_free_molecule_eV": {"covered": {"rev-vdW-DF2": 0.17, "r²SCAN+rVV10": 0.47, "optB88-vdW": 0.03, "RPBE": 2.4, "range": "2.37 eV, 309% of their mean size (0.44 eV without RPBE)", "signs": "too near zero to tell"}, "clean": {"rev-vdW-DF2": -0.27, "r²SCAN+rVV10": -0.14, "optB88-vdW": -0.33, "RPBE": 1.6}}, "rise_of_the_top_from_the_clean_face_eV": {"rev-vdW-DF2": 0.44, "r²SCAN+rVV10": 0.61, "optB88-vdW": 0.37, "RPBE": 0.79, "range": "0.42 eV, 76% of their mean size (0.24 eV without RPBE)", "signs": "agree"}, "rates": {"about": "By transition-state theory, at kT/h over the highest in free energy of the top and the two sides, with no tunnelling, diffusion or count of equivalent paths. Where two fragments meet, a constant is per site, and is to be multiplied by both coverages. The adsorbate's atoms vibrate harmonically on a rigid slab, with imaginary modes and those under 50 cm⁻¹ raised to that, which understates the entropy of what is loosely bound. They leave out the layer's own vibrations and the entropy of its arrangements. The products apart have no energy here, so no rise to them is counted.", "°C": [200, 300, 400], "forward": {"rev-vdW-DF2_zero_point_change_to_the_top_eV": -0.16, "rev-vdW-DF2_prefactor_over_the_top_at_300_°C_per_s": "9.4e+12", "log10_rate_constant_per_s": {"rev-vdW-DF2": [0.9, 3.0, 4.6], "r²SCAN+rVV10": [-0.7, 1.7, 3.5], "optB88-vdW": [0.5, 2.7, 4.3], "RPBE": [-0.7, 1.7, 3.4], "range": [1.6, 1.3, 1.2], "range_without_RPBE": [1.6, 1.3, 1.1]}}, "from_the_gas": {"about": "Of an ideal gas that is trapped at every collision, and then either leaves or takes this step, on 15 sites a nm². It assumes a free way to where the path begins, which may be a ready hole in the layer, so the real chance may be orders of magnitude lower.", "collisions_per_site_and_s_at_10_Pa": [5200.0, 4700.0, 4300.0], "log10_chance_per_collision_if_the_way_in_is_free": {"rev-vdW-DF2": [-4.8, -4.5, -4.3], "r²SCAN+rVV10": [-8.0, -7.2, -6.6], "optB88-vdW": [-3.3, -3.3, -3.3], "RPBE": [-28.5, -24.1, -21.0], "range": [25.2, 20.8, 17.7], "range_without_RPBE": [4.7, 3.9, 3.3]}}}, "in_rev-vdW-DF2": {"apart": {"Ni(tmeda)Cl2*": "Cl to 1 Al (×2)"}, "along_the_path": {"before": {"eV_against_the_top_on_the_structures_mesh": -1.14, "parting_C18–H21_Å": 1.1, "bonded": "Cl to 1 Al (×2)"}, "top": {"eV_against_the_top_on_the_structures_mesh": 0.0, "parting_C18–H21_Å": 1.63, "bonded": "Cl to 1 Al (×2)"}, "after": {"eV_against_the_top_on_the_structures_mesh": -0.95, "parting_C18–H21_Å": 2.47, "bonded": "Ni to 1 Ni; H to 1 Ni; Cl to 1 Al (×2)"}}, "at_the_top": {"bonds_to_the_slab_Å": {"Cl26–Al(s)": [2.4], "Cl27–Al(s)": [2.35]}, "own_bonds_Å": {"Ni1–N6": 2.24, "C2–N6": 1.47, "N6–C7": 1.47, "N6–C11": 1.48, "C11–C14": 1.53, "Ni1–N17": 2.12, "C14–N17": 1.46, "Ni1–C18": 1.94, "N17–C18": 1.44, "Ni1–H21": 1.5, "N17–C22": 1.46, "Ni1–Cl26": 2.37, "Ni1–Cl27": 2.32}, "bader_charge_e": -0.77, "bader_charges_e": {"Ni1": 0.65, "C2": 0.31, "N6": -0.94, "C7": 0.32, "C11": 0.32, "C14": 0.35, "N17": -1.0, "C18": 0.2, "C22": 0.34, "Cl26": -0.73, "Cl27": -0.75}, "work_function_eV": {"the_layer_alone": 4.2, "with_it": 3.08}, "moment_of_the_cell_μB": 0.97, "wavenumbers_cm-1": "692i 43 46 51 61 73 81 100 117 130 151 155 186 195 199 203 218 229 245 251 290 304 328 372 380 423 435 451 526 593 599 769 776 858 916 939 1004 1015 1032 1038 1054 1082 1102 1129 1146 1157 1211 1230 1247 1271 1285 1342 1363 1390 1404 1416 1426 1428 1430 1434 1437 1446 1449 1457 1464 1846 2860 2869 2876 2883 2885 2953 2970 2987 2989 3001 3011 3023 3028 3044 3049", "to_the_nearest_spectators_Å": ["H19–H(l) 2.07", "Cl26–H(l) 2.54", "H19–H(l) 2.59"], "structure_Å": "Ni1 0.00 0.00 3.23; C2 2.42 0.47 5.10; H3 2.44 -0.62 5.04; H4 2.86 0.80 6.06; H5 3.05 0.86 4.28; N6 1.05 0.99 4.94; C7 1.11 2.46 4.90; H8 1.72 2.78 4.05; H9 0.10 2.87 4.77; H10 1.55 2.86 5.84; C11 0.20 0.56 6.06; H12 0.64 0.87 7.04; H13 -0.76 1.09 5.96; C14 -0.02 -0.95 6.07; H15 -0.80 -1.20 6.81; H16 0.90 -1.46 6.39; N17 -0.36 -1.44 4.74; C18 -1.51 -0.86 4.09; H19 -2.22 -1.62 3.74; H20 -2.03 -0.10 4.69; H21 -1.13 -0.67 2.52; C22 -0.12 -2.86 4.51; H23 -0.21 -3.07 3.43; H24 -0.85 -3.49 5.06; H25 0.90 -3.12 4.83; Cl26 -0.58 2.05 2.19; Cl27 1.88 -0.88 2.19; Al(s) -0.54 2.40 -0.19; Al(s) 1.78 -0.88 -0.16; H(l) -2.74 -2.32 1.86; H(l) 1.12 3.93 2.09; H(l) -4.10 -0.62 2.27"}}, "notes": ["Each method takes the free molecule at its own lowest spin, with 0 unpaired electrons in rev-vdW-DF2, but 2 in r²SCAN+rVV10 and 2 in RPBE. On the surface they all began from rev-vdW-DF2's spin, so one that favours another may bind it too weakly, by up to several tenths of an eV.", "Past the top further bonds part, to give NiH(CH3N(CH2)CH2CH2N(CH3)CH3)Cl* + Cl*, so the path doesn't end at the equation's products.", "In RPBE the reactant lies above the free molecule at this structure, so barriers and rates from that state mean little there."], "doubts": ["The barrier to getting through the layer from the gas has no estimate here, and may be what limits this step."], "run_times": ["a search for a fragment's layers with the learned potential PET-MAD (208 atoms): 7,229 s on 16 vCPUs (AMD EPYC).", "anneals by molecular dynamics, and relaxations with a learned potential, and not DFT (160 atoms): 161 s on one shared H100.", "relaxations with a learned potential, and not DFT (160 atoms): 2 s on one shared H100.", "rev-vdW-DF2 relaxation of a slab in our DFT code, 4 runs (160 atoms): 158 to 343 s each on 16 vCPUs (AMD EPYC, Intel Xeon).", "rev-vdW-DF2 single point on a slab in our DFT code, with a search for lower electronic states, 3 runs (160 atoms): 44 to 1,253 s each on 16 vCPUs (AMD EPYC, Intel Xeon).", "a search for a fragment's poses with the learned potential PET-MAD (139 atoms): 612 s on 16 vCPUs (AMD EPYC).", "a search for a step's saddles with the learned potential PET-MAD, 2 runs (139 to 187 atoms): 2,435 to 6,232 s each on 16 vCPUs (AMD EPYC, Intel Xeon).", "a search for a fragment's poses among spectators with the learned potential PET-MAD (187 atoms): 1,229 s on 16 vCPUs (Intel Xeon).", "rev-vdW-DF2 search for a saddle and its ends in our DFT code, with the learned potential PET-MAD choosing the steps (187 atoms): 3,713 s on 16 vCPUs (AMD EPYC).", "r²SCAN+rVV10 single point on a slab in our DFT code, with a search for lower electronic states (160 atoms): 248 s on 16 vCPUs (AMD EPYC).", "optB88-vdW single point on a slab in our DFT code, with a search for lower electronic states (160 atoms): 165 s on 16 vCPUs (AMD EPYC).", "RPBE single point on a slab in our DFT code, with a search for lower electronic states (160 atoms): 100 s on 16 vCPUs (AMD EPYC).", "rev-vdW-DF2 single point on a slab in our DFT code, with a search for lower electronic states (187 atoms): 368 s on 32 vCPUs (Intel Xeon).", "r²SCAN+rVV10 single point on a slab in our DFT code, with a search for lower electronic states (187 atoms): 504 s on 32 vCPUs (Intel Xeon).", "optB88-vdW single point on a slab in our DFT code, with a search for lower electronic states (187 atoms): 287 s on 32 vCPUs (Intel Xeon).", "RPBE single point on a slab in our DFT code, with a search for lower electronic states (187 atoms): 163 s on 32 vCPUs (AMD EPYC).", "rev-vdW-DF2 force constants of an adsorbate by finite differences in our DFT code, 5 runs (187 atoms): 1,462 to 3,697 s each on 16 vCPUs (AMD EPYC, Intel Xeon)."]}